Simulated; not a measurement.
{"formula": "Ag4SeF2", "space_group": "Fdd2", "property": "relaxed structure and formation energy", "method": {"name": "r²SCAN", "program": "dft", "known_error": "On compounds other than oxides and halides in our tests, it missed measured formation enthalpies by 0.06 eV per atom and volumes by 1.6% on average. Its competing phases and elements may have used any of our builds. Put on one zero, their energies agreed within 0.13 meV per atom in nine of ten, but about one magnetic run in fifty ended in another state."}, "notes": ["The hull is built from a list of measured and predicted phases of these elements, in the same method. Most of those were relaxed by a learned potential and then loosely by DFT, which in a few left the potential's cell as it was.", "In our tests the cohesive energies of 22 transition metals missed by 0.4 eV per atom on average, and a compound carries its elements' errors in proportion.", "A label such as Ag1 counts that element's sites, in the structure's order.", "The formation energy is relative to fcc Ag, trigonal Se and F₂ molecules.", "Our list of phases has no other structure of this formula, so none was compared.", "r²SCAN puts Cu's and Ag's filled d levels too high, so such a compound's gap is typically 0.6 to 1.1 eV too narrow, and can close."], "caution": "Some of these results are doubtful; see the notes after them.", "structure": {"cell": {"a": 9.685, "b": 13.895, "c": 7.446}, "sites": [["Ag", "16b", 0.0835, 0.0901, 0], ["Ag", "16b", 0.1172, 0.1652, 0.6313], ["Se", "8a", 0, 0, 0.7146], ["F", "16b", 0.1121, 0.0766, 0.3107]], "relaxed_in": "r²SCAN", "before_relaxation": {"source": "a calculated one from the Alexandria database", "space_group": "Fdd2", "cell": {"a": 9.904, "b": 14.082, "c": 7.574}, "sites": [["Ag", "16b", 0.0847, 0.0924, 0], ["Ag", "16b", 0.1213, 0.1635, 0.6401], ["Se", "8a", 0, 0, 0.7199], ["F", "16b", 0.1125, 0.0742, 0.3104]]}}, "values": {"formation_energy_eV_per_atom": -0.734, "energy_above_hull_meV_per_atom": 16, "cohesive_energy_eV_per_atom": 2.99, "band_gap_eV": 0.0, "states_at_fermi_level_per_eV_per_atom": 0.009, "unenhanced_sommerfeld_coefficient_mJ_per_K2_per_mol_of_atoms": 0.02, "density_g_per_cm3": 7.27, "volume_Å3_per_atom": 17.89, "magnetic_order": "none", "dimensions_of_bonding": 3, "is_polar": true, "nearest_neighbours_Å": {"Ag–F": 2.31, "Ag–Se": 2.6}, "neighbours": {"Ag1": "2 F at 2.34 and 2.48 Å, 2 Se at 2.60 and 2.76 Å and 3 Ag (1 at 2.89, 1 at 2.96 and 1 at 2.98 Å) [AgF₂Se₂, with angles of 88 to 144°]", "Ag2": "3 F (1 at 2.31, 1 at 2.43 and 1 at 2.69 Å), 2 Se at 2.63 and 3.03 Å and 2 Ag at 2.89 and 2.96 Å", "Se": "8 Ag at 2.60 to 3.03 Å", "F": "5 Ag at 2.31 to 2.69 Å"}, "lowest_mixture_of_other_formulas": [{"formula": "Ag3SeF2", "space_group": "Immm", "share_of_atoms": 0.429, "formation_energy_eV_per_atom": -0.848, "structure_is_from": "Alexandria"}, {"formula": "Ag3SeF", "space_group": "P2_1/c", "share_of_atoms": 0.357, "formation_energy_eV_per_atom": -0.573, "structure_is_from": "OQMD"}, {"formula": "Ag2F", "space_group": "P-3m1", "share_of_atoms": 0.214, "formation_energy_eV_per_atom": -0.847, "structure_is_from": "the Materials Project"}], "energy_above_that_mixture_meV_per_atom": 16}, "notes_on_the_results": {"notes": ["DFT reaches this structure both by itself and after a learned potential has taken the relaxation's first steps. No distortion of lower symmetry was looked for, except any that an order of spins or orbitals brings, so the crystal may be unstable against one.", "The states at the Fermi level are averaged over about 0.1 eV. The mesh of k-points doesn't resolve so few, so they and the Sommerfeld coefficient are only rough.", "Through its 2 Se and 2 F, Ag1 shares edges with 4 Ag, and corners with 14 Ag (Ag–Se/F–Ag 65 to 169°). Through its 2 Se and 3 F, Ag2 shares a face with 1 Ag, edges with 6 Ag, and corners with 11 Ag (Ag–Se/F–Ag 65 to 153°).", "No lower state came from starting with parallel spins.", "Any gap is under 0.05 eV, as the valence and conduction bands touch or nearly do. They are at most 0.02 eV apart."]}, "run_times": {"relaxation_and_ground_state": ["The learned potential PET-MAD, first guess at the structure, which DFT may not use (14 atoms): 17 s on 4 vCPUs (AMD EPYC).", "r²SCAN single point, 3 runs (14 atoms): from 28 s (144 k-points, light settings) to 32 s (45 k-points, spin-polarised) on 4 vCPUs (AMD EPYC), summing to 91 s.", "r²SCAN single point, 3 runs (14 atoms): from 16 s to 35 s (both of those: 144 k-points, spin-polarised, light settings) on 16 vCPUs, summing to 69 s.", "r²SCAN relaxation, 2 runs (14 atoms): 10 s (75 k-points, 5 steps) and 34 s (189 k-points, 8 steps) on 16 vCPUs (AMD EPYC).", "r²SCAN single point with band energies, 2 runs (14 atoms, 189 k-points): 27 s (bands at 194 k-points) and 63 s (bands at 498 k-points) on 16 vCPUs (AMD EPYC).", "r²SCAN single point with band energies (14 atoms, 189 k-points, bands at 12 k-points): 41 s on 4 vCPUs (AMD EPYC).", "Together these used 64 vCPU-minutes."]}}